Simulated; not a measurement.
{"formula": "Pd5Zn", "space_group": "C2/m", "property": "electric field gradients and quadrupole couplings", "method": {"name": "r²SCAN", "program": "our DFT code", "known_error": "In our tests on 74 crystals, 83 quadrupole couplings of various elements lay typically 10% from the measured ones, and within 25% four times in five, though small ones can be far off."}, "notes": ["The gradients are for atoms at rest. Vzz is the tensor's principal value of largest size. A coupling is the size of eQVzz/h, for the isotope's tabulated quadrupole moment Q (Stone, IAEA, INDC(NDS)-0833, 2021). A site's number counts its element's sites in the structure's order."], "caution": "Some of these results are doubtful; see the notes after them.", "values": {"sites": {"Pd1": {"Vzz_1e21_V_per_m2": 0.86, "asymmetry": 0.09, "isotope": "105Pd", "quadrupole_coupling_size_MHz": 13.8, "highest_NQR_line_MHz": 4.13}, "Pd2": {"Vzz_1e21_V_per_m2": -1.22, "asymmetry": 0.03, "isotope": "105Pd", "quadrupole_coupling_size_MHz": 19.4, "highest_NQR_line_MHz": 5.82}, "Pd3": {"Vzz_1e21_V_per_m2": 1.08, "asymmetry": 0.7, "isotope": "105Pd", "quadrupole_coupling_size_MHz": 17.3, "highest_NQR_line_MHz": 4.8}, "Zn": {"Vzz_1e21_V_per_m2": 2.13, "asymmetry": 0.68, "Vzz_axis": "along b (towards a neighbouring Zn)", "isotope": "67Zn", "quadrupole_coupling_size_MHz": 6.3, "highest_NQR_line_MHz": 1.76}}}, "structure": {"cell": {"a": 11.78, "b": 2.787, "c": 5.508, "beta": 103.73}, "sites": [["Pd", "2a", 0, 0, 0], ["Pd", "4i", 0.3367, 0, 0.6645], ["Pd", "4i", 0.3372, 0, 0.1741], ["Zn", "2c", 0, 0, 0.5]], "relaxed_in": "r²SCAN", "starting_structure": "a calculated one from the Open Quantum Materials Database"}, "ground_state": {"method": "r²SCAN", "program": "our DFT code", "energy_above_hull_meV_per_atom": 17, "magnetic_order": "none"}, "notes_on_the_results": {"notes": ["The gradient at Pd1, Pd2 and Pd3 is what is left of large parts that cancel. In our repeats of gradients over 0.3 × 10²¹ V/m² that passed our other checks, our DFT code's and VASP's sizes differed by over a quarter at 3 of 36 sites of Pd and 12 of 55 of Pt.", "At Pd1, Pd2 and Pd3, a coarser mesh of k-points may change the gradient by up to a quarter, or by 0.04 × 10²¹ V/m² where it is small.", "The remaining notes are on the crystal's structure and ground state.", "Another structure of this formula, one from OQMD in space group Cmmm, lies 14 meV per atom below the crystal."]}, "run_times": {"this_property": ["Our DFT code, r²SCAN single point with electric field gradients, 2 runs (6 atoms): 18 s (4,500 k-points) and 22 s (2,304 k-points) on 16 vCPUs."]}}